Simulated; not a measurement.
{"formula": "Ni3TeO6", "space_group": "R3", "property": "relaxed structure and ground state", "method": {"name": "rVV10", "program": "VASP 6.6.1", "in_general": "The crystal is relaxed with density functional theory in VASP, a plane-wave PAW code, using rVV10, a nonlocal van der Waals functional, with spin. DFT starts from a learned potential's guess (PET-MAD or PET-OMat) where that lies near the starting structure, and from the starting structure too where the guess goes far. A few collinear magnetic orders are tried wherever a moment survives, and the relaxation keeps the starting symmetry unless such an order lowers it. All this is at 0 K, for perfectly ordered crystals, without zero-point energy, spin–orbit coupling or a Hubbard U. VASP gives the energies, forces and stresses, and our own optimiser moves the atoms and the cell, with the stress corrected for the finite cutoff.", "caveats": ["This functional's exchange is a GGA's, which makes a magnetic insulator's gap far too narrow, or closes it. In our test rev-vdW-DF2 gave NiCl₂ 1.0 eV, where HSE06 gave 4.2."]}, "notes": ["This functional's exchange is a GGA's, which makes a magnetic insulator's gap far too narrow, or closes it. In our test rev-vdW-DF2 gave NiCl₂ 1.0 eV, where HSE06 gave 4.2."], "values": {"volume_Å3_per_atom": 10.81, "density_g_per_cm3": 6.14, "formation_energy_eV_per_atom": -0.976, "band_gap_eV": 0.23, "least_direct_gap_eV": 0.34, "magnetic_order": "ferrimagnetic", "net_spin_moment_μB_per_formula_unit": 2.0, "largest_atomic_spin_moment_μB": 1.49}, "structure": {"cell": {"a": 5.18, "c": 13.962}, "sites": [["Ni", "3a", 0, 0, 0], ["Ni", "3a", 0, 0, 0.2038], ["Ni", "3a", 0, 0, 0.4956], ["Te", "3a", 0, 0, 0.6966], ["O", "9b", 0.029, 0.6753, 0.7639], ["O", "9b", 0.032, 0.3677, 0.2669]], "relaxed_in": "rVV10", "starting_structure": "a measured one from the Crystallography Open Database", "before_relaxation": {"space_group": "R3", "cell": {"a": 5.109, "c": 13.767}, "sites": [["Ni", "3a", 0, 0, 0], ["Ni", "3a", 0, 0, 0.2017], ["Ni", "3a", 0, 0, 0.4939], ["Te", "3a", 0, 0, 0.6958], ["O", "9b", 0.032, 0.6917, 0.7659], ["O", "9b", 0.04, 0.3702, 0.2718]]}}, "measured": ["Measured at 292 K: a = 5.109 Å and c = 13.767 Å (Becker and Berger, Acta Crystallographica E, 2006; COD 2211031). The relaxed volume is 4.2% larger. In the measured cell, the relaxed fractional coordinates put every atom within 0.08 Å of its measured place. One Te atom's 6 nearest O in the measured crystal lie at a mean of 1.94 Å, and in the relaxed one the same atoms lie at a mean of 2.03 Å. Either the calculation or the measurement may be at fault, since published coordinates are often much less sure than the cell."], "notes_on_the_results": {"notes": ["Relaxed Ni₃TeO₆: space group R3, 10 atoms in the primitive cell, 10.81 Å³ per atom, 6.14 g/cm³", "Neighbours: Ni1 has 6 O (3 at 2.03 and 3 at 2.10 Å) [NiO₆ octahedron, angles 83 to 101°]. Ni2 has 6 O (3 at 2.03 and 3 at 2.18 Å) [NiO₆ octahedron, angles 79 to 103°]. Ni3 has 6 O (3 at 2.04 and 3 at 2.13 Å) [NiO₆ octahedron, angles 78 to 102°]. Te has 6 O (3 at 2.00 and 3 at 2.06 Å) [TeO₆ octahedron, angles 82 to 100°]. O1 has 1 Te at 2.00 Å and 3 Ni (1 at 2.04, 1 at 2.10 and 1 at 2.18 Å). O2 has 3 Ni (2 at 2.03 and 1 at 2.13 Å) and 1 Te at 2.06 Å. The shortest Ni–Ni distance is 2.85 Å.", "Formation energy: −0.976 eV per atom, from ferromagnetic fcc Ni (space group Fm-3m), trigonal Te (space group P3_121) and O₂ molecules.", "Magnetism: ferrimagnetic, with a net moment of 2.00 μB per formula unit (μ₀M = 0.216 T). Spins are opposed in all of the Ni1–Ni2 pairs at 2.85 Å and in none of the Ni2–Ni3 pairs at 3.05 Å. The moments within atomic spheres, whose radii are about 0.4 of each atom's shortest bond and so grow with it, are Ni1 −1.38, Ni2 1.49, Ni3 1.45, O1 0.03, O2 0.09 μB.", "This is the lowest state found from 17 collinear starts. On the structure relaxed from parallel spins, rougher runs with fewer k-points give the states these energies in meV per Ni, by the share of pairs that are opposed: this order (all of Ni1–Ni2 at 2.87 Å, none of Ni2–Ni3 at 3.06 Å, all of Ni1–Ni2 at 3.48 Å and all of Ni1–Ni3 at 3.83 Å), −53; none of Ni1–Ni2 at 2.87 Å, none of Ni2–Ni3 at 3.06 Å, all of Ni1–Ni2 at 3.48 Å and all of Ni1–Ni3 at 3.83 Å, −45; none of Ni1–Ni2 at 2.87 Å, all of Ni2–Ni3 at 3.06 Å, none of Ni1–Ni2 at 3.48 Å and all of Ni1–Ni3 at 3.83 Å, −38; parallel, 0. With each relaxed and with the full k-points, this state lies 61 meV per Ni below parallel spins. The list leaves out further states, from −36 up.", "Band gap (rVV10): 0.23 eV, from the top of the valence bands at a point near k = (0, 0, 1.09) in the minority spin to the bottom of the conduction bands at Γ in the other. The least direct gap within one spin is 0.34 eV, at Γ. Here k is in the reciprocal axes of the conventional cell."]}, "run_times": {"this_calculation": ["VASP, rVV10 single point, 9 runs (10 atoms): from 32 s (50 k-points, spin-polarised, light settings) to 3.0 min (432 k-points, spin-polarised) on 16 vCPUs (AMD EPYC), summing to 13 min.", "VASP, rVV10 single point, 13 runs (20 atoms, spin-polarised): from 92 s (64 k-points, light settings) to 6.3 min (108 k-points) on 32 vCPUs, summing to 42 min.", "The learned potential PET-OMat, finite-difference Hessian to precondition DFT's relaxation, 4 runs: from 9 s to 12 s (both of those: 10 atoms) on 4 vCPUs (AMD EPYC), summing to 39 s.", "VASP, rVV10 relaxation, 3 runs (10 atoms, spin-polarised): from 4.1 min to 4.9 min (both of those: 98 k-points, 5 steps) on 16 vCPUs (AMD EPYC), summing to 13 min.", "VASP, rVV10 relaxation (20 atoms, 49 k-points, spin-polarised, 4 steps): 13 min on 32 vCPUs (AMD EPYC).", "VASP, rVV10 single point with band energies (10 atoms, 6×6×6 k-mesh, bands at 258 k-points, spin-polarised): 12 min on 16 vCPUs (AMD EPYC).", "Together these used 39 vCPU-hours."]}}